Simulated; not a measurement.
{"formula": "AgZn2GaSe4", "space_group": "I-42m", "property": "Raman spectrum", "method": {"name": "harmonic modes at Γ, from force constants, Born charges and Raman tensors by perturbation theory in r²SCAN, with Placzek's formula for a powder's areas at 532 nm and 300 K, off resonance", "program": "The DFT code, with our own scripts for the modes, their symmetries and their areas", "known_error": "In our tests on 40 insulators, half of 110 measured Raman lines were met within 1.4%, and nine in ten within 7%; the line of largest area was the one that is measured strongest in 8 of 10 crystals (whose spectra we took from memory), and no efficiency was set against a measured one."}, "notes": ["Strongest means of largest area. Widths aren't calculated, and a narrow line may stand taller.", "Only a few kinds of bond are examined in naming a mode's motion, so it may also stretch others.", "The remaining notes are on the crystal's structure and ground state.", "r²SCAN puts Cu's and Ag's filled d levels too high, so such a compound's gap is typically 0.6 to 1.1 eV too narrow, and can close."], "caution": "Some of these results are doubtful; see the notes after them.", "structure": {"cell": {"a": 5.823, "c": 11.212}, "sites": [["Ag", "2a", 0, 0, 0], ["Zn", "4d", 0, 0.5, 0.25], ["Ga", "2b", 0, 0, 0.5], ["Se", "8i", 0.2346, 0.2346, 0.3707]], "relaxed_in": "r²SCAN", "starting_structure": "a calculated one from the Materials Project"}, "values": {"lines_allowed_by_symmetry": 14, "strongest_line_cm-1": 201, "strongest_line_percent_of_area": 33, "strongest_line_efficiency_1e-9_per_cm_per_sr": 1100, "total_efficiency_1e-9_per_cm_per_sr": 3100, "lines": [{"frequency_cm-1": 46, "symmetry": "E", "area_percent_of_strongest": null, "kinetic_energy_and_motion": "Ag 44%, Se 32%, Zn 23%"}, {"frequency_cm-1": 62, "symmetry": "B2", "area_percent_of_strongest": 23, "kinetic_energy_and_motion": "Ag 62%, Se 19%, Ga 16%"}, {"frequency_cm-1": 77, "symmetry": "B1", "area_percent_of_strongest": 3, "kinetic_energy_and_motion": "Zn 75%, Se 25%"}, {"frequency_cm-1": 91, "symmetry": "E", "area_percent_of_strongest": 10, "kinetic_energy_and_motion": "Se 35%, Zn 35%, Ga 28%"}, {"frequency_cm-1": 144, "symmetry": "E", "area_percent_of_strongest": 19, "kinetic_energy_and_motion": "Ag 34%, Se 34%, Zn 29%"}, {"frequency_cm-1": 162, "symmetry": "B2", "area_percent_of_strongest": 20, "kinetic_energy_and_motion": "Se 60%, Ag 20%, Ga 18%"}, {"frequency_cm-1": 169, "symmetry": "A1", "area_percent_of_strongest": 94, "kinetic_energy_and_motion": "Se 100%"}, {"frequency_cm-1": 189, "symmetry": "B2", "area_percent_of_strongest": 2, "kinetic_energy_and_motion": "Zn 75%, Se 22%; stretches Zn–Se"}, {"frequency_cm-1": 194, "symmetry": "E", "area_percent_of_strongest": 13, "kinetic_energy_and_motion": "Zn 49%, Se 45%; stretches Zn–Se"}, {"frequency_cm-1": 201, "symmetry": "A1", "area_percent_of_strongest": 100, "kinetic_energy_and_motion": "Se 100%"}, {"frequency_cm-1": 204, "symmetry": "E", "area_percent_of_strongest": 8, "kinetic_energy_and_motion": "Se 55%, Zn 43%; stretches Zn–Se"}, {"frequency_cm-1": 208, "symmetry": "B1", "area_percent_of_strongest": 1, "kinetic_energy_and_motion": "Se 75%, Zn 25%; stretches Zn–Se"}, {"frequency_cm-1": 240, "symmetry": "E", "area_percent_of_strongest": 2, "kinetic_energy_and_motion": "Ga 52%, Se 48%; stretches Ga–Se"}, {"frequency_cm-1": 250, "symmetry": "B2", "area_percent_of_strongest": 2, "kinetic_energy_and_motion": "Ga 52%, Se 48%; stretches Ga–Se"}], "optical_modes_by_where_symmetry_allows_them": {"Raman": "2A1 + 2B1", "Raman and infrared": "4B2 + 6E", "neither Raman nor infrared": "A2"}, "mean_electronic_permittivity": 7.07}, "ground_state": {"method": "r²SCAN", "program": "dft", "energy_above_hull_meV_per_atom": 9, "magnetic_order": "none"}, "notes_on_the_results": {"notes": ["Its lines under 50 cm⁻¹ aren't counted among the strongest, in the shares or in the efficiencies. They lie close to the laser's own line, and their areas go nearly as the inverse square of an unsure frequency. As calculated, and in percent of the strongest line above 50 cm⁻¹, the area is 18 at 46 cm⁻¹.", "The line at 169 cm⁻¹ is 94% as strong as the strongest, so a small error could make them change places.", "In the vibration at 201 cm⁻¹, with the largest move of an atom taken as 0.1 Å, the first-order changes of length include +0.10 Å for Ga–Se (2.42 Å long) and −0.05 Å for Zn–Se (2.47 Å long).", "With a least direct gap of only 1.27 eV in r²SCAN, the Raman strengths are rough, and in our test a gap of 1.2 eV gave ZnO the wrong strongest line. They grow fast as a gap narrows, so any error in the gap shows in them, and a laser of 2.33 eV that is near the real gap, or above it, gives other strengths, by resonance.", "Polar modes are given at their transverse frequencies, with only the Raman area that is scattered within about 15 cm⁻¹ of those. Their longitudinal and oblique waves scatter at other frequencies, up to 268 cm⁻¹, and are left out of the lines, the total and the shares.", "A separate calculation of its harmonic spectrum, by frozen waves, found no imaginary mode at its own wavevectors.", "The remaining notes are on the crystal's structure and ground state.", "Learned potentials relaxed some other structures of this formula and put them higher, and DFT didn't calculate them, so one may still be lower."]}, "run_times": {"this_property": ["r²SCAN DFPT Γ-point phonons, permittivity and Born charges with their ground state (8 atoms, 147 k-points, 8×8×8 k-mesh for the density and further k-points of its own for the field's response): 74 s on 16 vCPUs (AMD EPYC).", "r²SCAN DFPT Raman tensors and χ⁽²⁾ with their ground state (8 atoms, 4×4×4 k-mesh, 8×8×8 k-mesh for the density and further k-points of its own for the field's response): 4.0 min on 16 vCPUs (AMD EPYC).", "Together these used 83 vCPU-minutes."]}}